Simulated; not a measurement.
{"formula": "CdAlRhO4", "space_group": "P4_122", "property": "band gap", "method": {"name": "HSE06, without phonons or spin–orbit coupling, but for the values that name the coupling", "program": "dft", "known_error": "In our tests on 13 compounds of Ru, Rh or Os without moments, to which it gave under 2.3 eV, HSE06's gap was always wider than the measured one, by 0.35 eV on average."}, "notes": ["If this gap lies between the filled and the empty d levels of Rh, excitations within that shell can absorb light far below it.", "HSE06's band edges were sought on its k-mesh, at points where the ground state's bands lie at or near their edges, and where its own levels pointed to a narrower gap. So a place that symmetry doesn't fix is usually taken from those bands, and is only rough.", "Coordinates of k are in the reciprocal axes of the conventional cell."], "structure": {"cell": {"a": 6.059, "c": 8.548}, "sites": [["Cd", "4c", 0.2623, 0.2623, 0.375], ["Al", "4a", 0, 0.2315, 0], ["Rh", "4b", 0.5, 0.2311, 0], ["O", "8d", 0.0202, 0.2322, 0.775], ["O", "8d", 0.2341, 0.4427, 0.9871]], "relaxed_in": "r²SCAN", "starting_structure": "a calculated one from the Open Quantum Materials Database"}, "values": {"band_gap_eV": 3.44, "gap_type": "indirect", "valence_top_at": "near k = (0.25, 0.25, 0.5)", "conduction_bottom_at": "Γ", "least_direct_gap_eV": 3.48, "least_direct_gap_at": "Γ", "band_gap_with_spin_orbit_eV": 3.4}, "ground_state": {"method": "r²SCAN", "program": "dft", "energy_above_hull_meV_per_atom": 0, "band_gap_eV": 1.98, "magnetic_order": "none"}, "notes_on_the_results": {"notes": ["The gap with spin–orbit coupling is HSE06's, less the 0.04 eV that the coupling takes from the gap in r²SCAN on this structure."]}, "run_times": {"this_property": ["HSE06 single point with band energies (28 atoms, 32 k-points, bands at 1 k-point): 37 s on 16 vCPUs (AMD EPYC).", "r²SCAN+SOC single point with band energies (28 atoms, 36 k-points, with a search for the band edges over many further k-points): 1.7 min on 16 vCPUs (Intel Xeon).", "Together these used 38 vCPU-minutes.", "Of these, the runs added for a study of the band edges with spin–orbit coupling (methods run: r²SCAN+SOC) used 28 vCPU-minutes.", "A calculation may also rest on runs that weren't added for it."]}}